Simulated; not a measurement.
{"formula": "Ca2RhO4", "space_group": "Pbam", "property": "band gap", "method": {"name": "HSE06, without phonons or spin–orbit coupling", "program": "dft", "known_error": "In our one test on a magnet of a 4d or 5d metal HSE06's gap was about 2 eV wider than the measured one, and in 44 magnetic insulators of 3d metals it missed by 0.7 eV on average."}, "notes": ["The least direct gap is taken within one spin.", "HSE06's band edges were sought on its k-mesh, at points where the ground state's bands lie at or near their edges, and where its own levels pointed to a narrower gap. So a place that symmetry doesn't fix is usually taken from those bands, and is only rough.", "An atomic sphere holds only a third to three quarters of a 4d or 5d ion's spin.", "Coordinates of k are in the reciprocal axes of the conventional cell.", "The remaining notes are on the crystal's structure and ground state.", "Without a U, r²SCAN can turn an insulating oxide or halide with moments into a metal.", "r²SCAN can give a metal moments that are too large, or that the real one lacks, and can choose the wrong order."], "caution": "Some of these results are doubtful; see the notes after them.", "structure": {"cell": {"a": 5.701, "b": 9.389, "c": 3.206}, "sites": [["Ca", "4g", 0.0829, 0.3172, 0], ["Rh", "2b", 0, 0, 0.5], ["O", "4g", 0.2124, 0.0475, 0], ["O", "4h", 0.1302, 0.8033, 0.5]], "relaxed_in": "r²SCAN", "starting_structure": "a calculated one from the Alexandria database"}, "values": {"band_gap_eV": 1.55, "gap_type": "indirect, but nearly direct", "valence_top_at": "near k = (0, 0.11, 0.22)", "conduction_bottom_at": "near k = (0, 0.11, 0.26)", "least_direct_gap_eV": 1.57, "least_direct_gap_at": "near k = (0, 0, 0.22)", "sizes_of_the_largest_moments_within_atomic_spheres_μB": {"Rh": 0.6}}, "ground_state": {"method": "r²SCAN", "program": "dft", "energy_above_hull_meV_per_atom": 16, "band_gap_eV": 0.0, "magnetic_order": "ferromagnetic", "kind_of_order_is_decided_in_this_method": false}, "notes_on_the_results": {"notes": ["At their nearest, the two edges' k-points lie 0.17 Å⁻¹ apart.", "Both edges belong to the minority spin.", "HSE06's state is the lower of two that were found with the d or f orbitals filled differently, by 5 meV per atom.", "HSE06 can hold up moments and open a false gap in a compound of a 4d or 5d metal that is really a metal, as many ruthenates and molybdates are.", "The structure was relaxed as a metal's, since r²SCAN leaves it no gap.", "The remaining notes are on the crystal's structure and ground state.", "The magnetic order is undecided, since the lowest states are too close to rank with confidence.", "The ground state leaves out spin–orbit coupling, which is strong on Rh, and can change or remove the moments, and with them the order and any gap."]}, "run_times": {"this_property": ["HSE06 single point with band energies, 3 runs (14 atoms, 135 k-points, spin-polarised): from 96 s (bands at 17 k-points) to 2.1 min (bands at 26 k-points) on 16 vCPUs (AMD EPYC), summing to 5.5 min.", "PBEsol+U single point, 2 runs (14 atoms, 20 k-points, spin-polarised): 10 to 41 s each on 4 vCPUs (AMD EPYC).", "PBEsol+U search for the lowest filling of the orbitals (14 atoms, 20 k-points, spin-polarised, light settings): 2.2 min on 4 vCPUs (AMD EPYC).", "PBEsol+U single point, 2 runs (14 atoms, 20 k-points, spin-polarised): 6 to 12 s each on 4 vCPUs (AMD EPYC).", "Together these used 1.7 vCPU-hours."]}}